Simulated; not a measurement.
{"formula": "NaAgPuBr5", "space_group": "C2/c", "property": "relaxed structure and formation energy", "method": {"name": "r²SCAN+U (U = 1 eV on Pu)", "program": "dft", "known_error": "On 18 oxides and halides of Np and Pu in our tests, each left out of the fit of its elements' energies, it missed measured formation enthalpies by 0.04 eV per atom on average, but, partly against estimated enthalpies, it put some halides 0.05 to 0.27 too low."}, "notes": ["A learned potential took the relaxation's first steps, and DFT finished it. No distortion of lower symmetry was looked for, except any that an order of spins or orbitals brings, so the crystal may be unstable against one.", "The values with spin–orbit coupling rest on a further run, with no atom moved and the spins started along c. All the others leave it out.", "The hull is built from a list of measured and predicted phases of these elements, in the same method. Most of those were relaxed by a learned potential and then loosely by DFT, which in a few left the potential's cell as it was.", "The energies of the metals with a U, and of O₂, F₂ and Cl₂, each have a shift that is fitted to measured formation enthalpies.", "The density takes Pu's mass number as 244.", "A label such as Br1 counts that element's sites, in the structure's order.", "The formation energy is relative to bcc Na, fcc Ag, Pu's fitted energy and solid Br₂.", "Our list of phases has no other structure of this formula, so none was compared.", "The moments on plutonium are the spins alone, without the orbital moment, which opposes the spin and is usually as large or larger. The real moments on plutonium, and their order, may be quite different, or they may vanish. With five 5f electrons plutonium's real moment is about 1 μB at most, and with six it is zero, so a larger spin here doesn't mean a larger real moment.", "Plutonium has no stable isotope, so this crystal is radioactive.", "The formation energy isn't corrected for spin–orbit coupling.", "In our tests on NpO₂ and PuO₂, the gap in r²SCAN+U was 0.9 to 1.4 eV too narrow (against the measured gaps in McCleskey et al., J. Appl. Phys. 113, 013515, 2013).", "With spin–orbit coupling a gap in r²SCAN+U is usually too narrow, so it needn't be nearer the real one than the gap without.", "r²SCAN+U can choose the wrong magnetic order, or give one to a crystal that really has none."], "caution": "Some of these results are doubtful; see the notes after them.", "structure": {"cell": {"a": 8.14, "b": 13.463, "c": 10.533, "beta": 109.12}, "sites": [["Na", "4e", 0, 0.4443, 0.25], ["Ag", "4e", 0, 0.7225, 0.25], ["Pu", "4a", 0, 0, 0], ["Br", "4e", 0, 0.0914, 0.25], ["Br", "8f", 0.1657, 0.4059, 0.9557], ["Br", "8f", 0.1911, 0.1692, 0.6375]], "relaxed_in": "r²SCAN+U (U = 1 eV on Pu)", "before_relaxation": {"source": "a calculated one from the Alexandria database", "space_group": "C2/c", "cell": {"a": 8.404, "b": 13.542, "c": 10.595, "beta": 110.14}, "sites": [["Na", "4e", 0, 0.4348, 0.25], ["Ag", "4e", 0, 0.7199, 0.25], ["Pu", "4a", 0, 0, 0], ["Br", "4e", 0, 0.0845, 0.25], ["Br", "8f", 0.1691, 0.4126, 0.9505], ["Br", "8f", 0.1836, 0.1708, 0.6369]]}}, "values": {"formation_energy_eV_per_atom": -1.515, "energy_above_hull_meV_per_atom": 42, "band_gap_eV": 1.84, "gap_is_direct": true, "least_direct_gap_eV": 1.84, "density_g_per_cm3": 4.72, "volume_Å3_per_atom": 34.08, "magnetic_order": "ferromagnetic", "kind_of_order_is_decided_in_this_method": false, "net_moment_μB_per_formula_unit": 5.0, "band_gap_with_spin_orbit_eV": 1.73, "dimensions_of_bonding": 3, "is_polar": false, "nearest_neighbours_Å": {"Ag–Br": 2.68, "Na–Br": 2.85, "Pu–Br": 2.87}, "neighbours": {"Na": "4 Br (2 at 2.85 and 2 at 2.94 Å) [NaBr₄, with angles of 86, 94, 115 and 143°]", "Ag": "4 Br (2 at 2.68 and 2 at 2.75 Å) [AgBr₄ tetrahedron, angles 102 to 119°]", "Pu": "6 Br (2 at 2.87, 2 at 2.90 and 2 at 2.91 Å) [PuBr₆ octahedron, angles 87 to 93°]", "Br1": "2 Pu at 2.91 Å (130° apart)", "Br2": "1 Ag at 2.75 Å, 1 Pu at 2.90 Å and 1 Na at 2.94 Å", "Br3": "1 Ag at 2.68 Å, 1 Na at 2.85 Å and 1 Pu at 2.87 Å"}, "shortest_distances_of_other_pairs_Å": {"Na–Ag": 3.75}, "lowest_mixture_of_other_formulas": [{"formula": "PuBr3", "space_group": "C2/m", "share_of_atoms": 0.5, "formation_energy_eV_per_atom": -1.983, "structure_is_from": "the Materials Project"}, {"formula": "AgBr", "space_group": "Fm-3m", "share_of_atoms": 0.25, "formation_energy_eV_per_atom": -0.456, "structure_is_from": "the Materials Project"}, {"formula": "NaBr", "space_group": "Fm-3m", "share_of_atoms": 0.25, "formation_energy_eV_per_atom": -1.807, "structure_is_from": "the Materials Project"}], "energy_above_that_mixture_meV_per_atom": 42}, "notes_on_the_results": {"notes": ["Through its 4 Br, Na shares edges with 1 Ag and 2 Pu, and corners with 2 Ag. Through its 4 Br, Ag shares an edge with 1 Na, and corners with 2 Na and 4 Pu. Through its 6 Br, Pu shares edges with 2 Na, and corners with 4 Ag and 2 Pu (Pu–Br–Pu 130°).", "The magnetic order is undecided, since the lowest states are too close to rank with confidence.", "The gap depends on the order: in r²SCAN+U and on the same k-points, another state, with opposed spins and no net moment, has a gap that is 0.05 eV wider.", "Occupations of the f shells' natural orbitals, out of 1 for each spin, with U = 1 eV on Pu: Pu, majority 1.00 × 2, 0.99 × 3, 0.08, 0.07 and minority 0.04 × 2, 0.03, 0.02, 0.01 × 2, 0.00. These 5f orbitals are found without spin–orbit coupling, which would mix them, so the real states are combinations of them.", "The electrons with a U may settle in several states, and this is the lowest that a search found in this cell.", "The band gap is direct, at Γ. Both edges of the gap belong to the majority spin. The conduction bands are as low at the zone-boundary point k = (0, 1, 0), to within 0.01 eV. Here k is in the reciprocal axes of the conventional cell."]}, "run_times": {"relaxation_and_ground_state": ["The learned potential PET-OMat, first guess at the structure, which DFT may not use (16 atoms): 9 s on 4 vCPUs (AMD EPYC).", "r²SCAN+U single point, 9 runs (spin-polarised): from 37 s (16 atoms, 12 k-points, light settings) to 3.2 min (16 atoms, 3×3×3 k-mesh) on 4 vCPUs (Intel Xeon), summing to 12 min.", "r²SCAN+U single point, 6 runs (spin-polarised): from 62 s (32 atoms, 9 k-points, light settings) to 5.0 min (32 atoms, 48 k-points) on 16 vCPUs (Intel Xeon), summing to 17 min.", "r²SCAN+U search for the lowest filling of the orbitals, 2 runs (16 atoms, 9 k-points, spin-polarised, light settings): 79 s to 5.4 min each on 4 vCPUs (Intel Xeon).", "r²SCAN+U relaxation (16 atoms, 3×3×3 k-mesh, spin-polarised, 8 steps): 8.0 min on 16 vCPUs (Intel Xeon).", "r²SCAN+U single point with band energies, 3 runs (16 atoms, spin-polarised): from 39 s (12 k-points, bands at 17 k-points) to 2.2 min (96 k-points, bands at 19 k-points) on 16 vCPUs (Intel Xeon), summing to 5.0 min.", "r²SCAN+U+SOC single point with band energies, 2 runs (16 atoms, 12 k-points): 3.2 min (bands at 17 k-points) and 27 min (with a search for the band edges over many further k-points) on 16 vCPUs.", "Together these used 17 vCPU-hours."]}}